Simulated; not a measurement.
{"formula": "CrCoPt2", "space_group": "I4/mmm", "property": "electric field gradients and quadrupole couplings", "method": {"name": "r²SCAN", "program": "dft", "known_error": "These runs use the DFT code's usual PAW data, as the ground state did."}, "notes": ["The gradients are for atoms at rest. Vzz is the tensor's principal value of largest size. A coupling is the size of eQVzz/h, for the isotope's tabulated quadrupole moment Q (Stone, IAEA, INDC(NDS)-0833, 2021).", "Spin–orbit coupling is left out, which can move the gradients at and beside Pt. In our tests it moved some heavy elements' by next to nothing, and Bi's in Bi₂Se₃ by over half.", "We haven't compared a gradient at Pt with measurement, so the known error doesn't cover it.", "The gradients are those of the magnetic state, whose order, uneven filling of the orbitals or slight distortion can give a site a gradient or an asymmetry that the structure's symmetry forbids. Where it makes a site's atoms differ, the largest is given. An NQR line leaves out the hyperfine field of that order, which would split it.", "The remaining notes are on the crystal's structure and ground state.", "r²SCAN puts the magnetic metals Cr, Fe and Co too low in energy beside many of their compounds, so one that has been made can seem unstable, most of all where that element is among its competing phases.", "r²SCAN can give a metal moments that are too large, or that the real one lacks, and can choose the wrong order."], "caution": "Some of these results are doubtful; see the notes after them.", "values": {"sites": {"Cr": {"Vzz_1e21_V_per_m2": 3.81, "asymmetry": 0.43, "isotope": "53Cr", "quadrupole_coupling_size_MHz": 13.8, "highest_NQR_line_MHz": 7.13}, "Co": {"Vzz_1e21_V_per_m2": 3.97, "asymmetry": 0.87, "isotope": "59Co", "quadrupole_coupling_size_MHz": 40.3, "highest_NQR_line_MHz": 7.94}, "Pt": {"Vzz_1e21_V_per_m2": 5.72, "asymmetry": 0.36, "Vzz_axis": "along c"}}}, "structure": {"cell": {"a": 3.842, "c": 7.513}, "sites": [["Cr", "2a", 0, 0, 0], ["Co", "2b", 0, 0, 0.5], ["Pt", "4d", 0, 0.5, 0.25]], "relaxed_in": "r²SCAN", "starting_structure": "a calculated one from the Alexandria database"}, "ground_state": {"method": "r²SCAN", "program": "dft", "energy_above_hull_meV_per_atom": 58, "magnetic_order": "antiferromagnetic", "kind_of_order_is_decided_in_this_method": false}, "notes_on_the_results": {"notes": ["By Löwdin's projections in the DFT code, Pt's d orbitals hold 8.98 electrons, and dxy + dx²−y² − (dxz + dyz)/2 − dz² is −0.07, with z along the axis of Vzz. These counts move charge from anions to cations, so they compare only between sites with like neighbours, and to about 0.03 electron. A positive imbalance makes Vzz more positive, but uneven p orbitals, which aren't counted, often outweigh it.", "The gradient at Pt is what is left of large parts that cancel.", "At Cr and Co, a coarser mesh of k-points may change the gradient by up to a quarter, or by 0.04 × 10²¹ V/m² where it is small.", "Where the asymmetry is near 1, Vzz's sign and axis say little.", "The remaining notes are on the crystal's structure and ground state.", "Another structure of this formula, one from the Materials Project in space group P4/mmm, lies 12 meV per atom below the crystal.", "The magnetic order is undecided, since the lowest states are too close to rank with confidence.", "In its magnetic order, a distortion strains the crystal by up to 0.2%, which is averaged out in the structure that is given."]}, "run_times": {"this_property": ["r²SCAN single point with electric field gradients (8 atoms, 3,600 k-points, spin-polarised): 82 s on 16 vCPUs (Intel Xeon).", "r²SCAN single point with electric field gradients on a coarser k-mesh as a check (8 atoms, 1,620 k-points, spin-polarised): 31 s on 16 vCPUs (Intel Xeon).", "r²SCAN single point (8 atoms, 1,944 k-points, spin-polarised): 54 s on 16 vCPUs (Intel Xeon).", "Together these used 45 vCPU-minutes."]}}